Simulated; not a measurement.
{"material": "amorphous Sb₁₂Ga₉Te₇₉", "family": "chalcogenide glasses", "design": {"Ge": 0, "As": 0, "Sb": 12, "Si": 0, "Ga": 9, "chalcogens": {"Te": 100}}, "nominal_atomic_percent": {"Sb": 12, "Ga": 9, "Te": 79.0}, "method": "One small cell of this glass, which a learned potential quenched from the melt. r²SCAN-D3 in the DFT code relaxed the atoms without spin, in a cell whose volume the potential had set, and HSE06 was run on the result. A gap lies between a cell's highest filled and lowest empty levels at Γ. The gap without tail states leaves about four orbitals per hundred atoms out of each band. The formation energy is from the elements' crystals, with no correction. The quench is many orders of magnitude faster than any real melt's, and the glass has no hydrogen or pores, so a deposited film may be denser or lighter. This composition may crystallise or unmix when it is really melted. In tests r²SCAN-D3 lowered the potential's resting cells by 20 to 75 meV/atom, so the potential's structures are approximate. No glass with Sb and without Ge was compared with measurements. In such selenides this potential has given Sb four Se at 2.72 Å, where measured Ge–Ga–Sb–Se glasses have three at 2.58 Å, so this network may be its artefact.", "check_against_measurements": "None of these values has been checked against measurements.", "atoms_in_the_cell": {"Ga": 7, "Sb": 9, "Te": 62}, "shows_crystalline_order": false, "formation_energy_ev_per_atom": -0.024, "r2scan_gap_ev": 0.178, "r2scan_gap_without_tail_states_ev": 0.814, "hse06_gap_ev": 0.302, "hse06_gap_without_tail_states_ev": 1.102, "relaxation": {"converged": true, "steps": 18, "energy_change_ev": -2.87, "largest_force_left_ev_per_angstrom": 0.045}, "structure_from_the_learned_potential": {"cubic_cell_side_angstrom": 13.958, "positions_angstrom": {"Ga": [[4.675, 6.413, 6.217], [11.139, 1.145, 2.188], [3.427, 9.453, 4.377], [4.803, 3.977, 3.371], [4.105, 12.986, 11.515], [11.909, 1.403, 9.438], [4.014, 11.467, 1.239]], "Sb": [[10.166, 4.536, 8.706], [6.93, 11.319, 9.467], [5.024, 4.563, 10.018], [7.305, 4.542, 13.916], [0.398, 9.961, 2.252], [10.049, 9.859, 7.284], [10.023, 9.86, 11.717], [10.218, 3.025, 12.847], [9.749, 10.355, 2.433]], "Te": [[13.639, 0.586, 2.538], [7.611, 6.084, 11.477], [5.186, 1.202, 0.624], [12.67, 8.957, 4.801], [8.31, 8.776, 9.269], [6.734, 11.58, 5.501], [8.042, 12.608, 2.33], [10.639, 3.764, 2.131], [13.066, 2.761, 12.714], [2.354, 0.42, 12.913], [4.663, 5.842, 0.007], [1.89, 7.74, 3.094], [12.183, 10.561, 9.898], [2.192, 6.756, 12.096], [4.274, 8.896, 6.773], [10.007, 2.776, 6.275], [3.973, 13.326, 7.434], [8.959, 6.704, 1.384], [2.051, 11.749, 4.607], [5.566, 9.549, 12.07], [0.5, 0.618, 6.735], [1.898, 10.742, 13.901], [6.467, 5.134, 7.682], [10.128, 6.615, 4.577], [11.211, 6.903, 7.162], [9.403, 1.941, 10.206], [11.461, 11.558, 4.452], [1.472, 12.489, 9.001], [10.386, 5.99, 11.472], [13.812, 8.35, 10.757], [8.897, 12.383, 11.174], [0.466, 9.845, 6.815], [2.334, 5.205, 6.126], [8.211, 9.033, 5.155], [5.394, 0.384, 9.667], [8.272, 4.471, 4.938], [5.827, 0.582, 5.573], [12.867, 3.8, 8.912], [2.989, 4.225, 1.494], [13.253, 0.241, 11.357], [11.429, 11.304, 0.221], [0.561, 7.385, 8.25], [2.561, 3.217, 9.213], [5.323, 9.699, 2.61], [10.104, 0.298, 13.893], [5.881, 12.111, 13.363], [2.446, 3.091, 11.988], [3.451, 13.478, 2.814], [9.594, 0.207, 4.137], [6.497, 2.154, 12.29], [3.178, 10.761, 10.487], [13.323, 5.727, 13.764], [3.788, 2.821, 5.49], [8.592, 12.562, 7.385], [11.87, 13.811, 7.316], [7.883, 8.931, 0.126], [13.184, 4.85, 2.434], [13.816, 2.402, 4.588], [12.543, 8.579, 0.452], [5.788, 6.369, 3.817], [3.965, 7.203, 10.026], [6.878, 2.521, 2.499]]}}, "structure_relaxed_by_dft": {"cubic_cell_side_angstrom": 13.958, "positions_angstrom": {"Ga": [[4.639, 6.291, 6.35], [11.234, 1.108, 2.038], [3.48, 9.411, 4.454], [4.719, 3.78, 3.319], [4.271, 13.004, 11.529], [11.709, 1.623, 9.46], [4.121, 11.472, 1.022]], "Sb": [[10.252, 4.888, 8.597], [6.893, 11.408, 9.237], [4.918, 4.217, 9.85], [7.665, 4.569, 13.78], [0.631, 9.961, 2.167], [10.177, 10.031, 7.05], [9.498, 9.734, 11.554], [10.159, 3.142, 12.898], [10.061, 10.204, 2.542]], "Te": [[13.737, 0.502, 2.376], [7.61, 6.138, 11.391], [5.351, 1.109, 0.773], [12.938, 9.032, 4.306], [8.29, 8.824, 9.026], [6.596, 11.639, 4.894], [8.196, 12.563, 2.684], [10.82, 3.718, 2.306], [13.355, 2.876, 12.59], [2.239, 13.956, 12.795], [4.179, 5.976, 0.306], [2.103, 7.687, 3.006], [11.892, 10.588, 10.346], [2.347, 6.472, 12.26], [4.34, 8.832, 6.834], [10.036, 3.229, 6.33], [3.859, 13.169, 7.378], [9.908, 6.635, 0.525], [2.289, 11.782, 4.685], [5.97, 9.564, 12.158], [0.209, 0.278, 6.86], [2.166, 10.587, 13.452], [6.454, 4.835, 7.589], [9.94, 6.641, 4.321], [11.708, 7.192, 6.851], [9.277, 2.509, 10.194], [11.652, 11.546, 4.617], [1.249, 12.089, 9.347], [10.357, 6.535, 11.587], [13.561, 8.493, 11.071], [8.939, 12.485, 10.837], [0.414, 10.511, 7.233], [2.329, 4.952, 6.424], [8.337, 8.862, 5.069], [5.35, 0.348, 9.581], [8.031, 4.649, 4.93], [5.504, 0.761, 5.712], [12.879, 3.829, 8.568], [2.904, 3.837, 1.421], [12.865, 0.426, 11.415], [11.338, 11.343, 0.195], [0.208, 7.841, 8.272], [2.308, 3.464, 9.134], [5.401, 9.846, 2.635], [9.687, 0.561, 0.006], [6.121, 12.149, 13.369], [2.369, 2.737, 12.052], [3.387, 13.395, 2.623], [9.863, 0.211, 4.221], [5.949, 2.55, 12.422], [3.486, 10.503, 10.869], [13.771, 5.82, 0.175], [3.331, 2.507, 5.237], [8.381, 12.558, 7.055], [11.591, 13.677, 7.648], [7.919, 8.452, 0.98], [13.233, 4.985, 2.744], [13.575, 1.974, 4.703], [12.726, 8.748, 0.309], [5.385, 6.229, 3.817], [4.293, 6.919, 10.279], [6.915, 2.479, 2.684]]}}, "run_times": ["a learned potential's quench at 0.5 K/ps in LAMMPS, 4 melts to a run, 4 runs (400 atoms): 5,370 to 6,737 s each on 4 vCPUs (AMD EPYC).", "a learned potential's quench of 6 small cells in LAMMPS (78 atoms): 255 s on 4 vCPUs (AMD EPYC).", "r²SCAN-D3 relaxation, 6 runs (77 to 82 atoms): 207 to 612 s each on 16 vCPUs (AMD EPYC, Intel Xeon).", "r²SCAN-D3 single point, 6 runs (77 to 82 atoms): 11 to 23 s each on 16 vCPUs (AMD EPYC).", "HSE06 single point, 6 runs (77 to 82 atoms): 30 to 58 s each on 16 vCPUs (AMD EPYC)."]}